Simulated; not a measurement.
{"formula": "Li4HI5", "space_group": "Cm", "property": "effective masses", "method": {"name": "r²SCAN+rVV10 without spin–orbit coupling or phonons, as the bare bands' conductivity masses, averaged over each edge's carriers at 300 K", "program": "The DFT code and BoltzTraP2 26.3.1", "known_error": "In our tests against HSE06 with spin–orbit coupling, r²SCAN's mean masses were 8% off for the electrons of 12 semiconductors and 13% off for the holes of nine, which were mostly too light."}, "notes": ["The layers lie in the ab plane.", "A carrier's mass is the harmonic mean over directions.", "The distance to the next band is the least at one k-point, among the states within 0.1 eV of the edge.", "Spin–orbit coupling on its heavy atoms can change the masses markedly.", "Coordinates of k are in the reciprocal axes of the conventional cell.", "The remaining notes are on the crystal's structure and ground state.", "The gap of a halide in r²SCAN+rVV10 is typically 25 to 35% too narrow, by our tests.", "With spin–orbit coupling a gap in r²SCAN+rVV10 is usually too narrow, so it needn't be nearer the real one than the gap without."], "values": {"electron_mass_mₑ": 1.6, "electron_masses_by_direction_mₑ": {"along a": 1.1, "along b": 1.2, "normal to the ab plane": 12}, "electron_mass_within_layers_mₑ": 1.1, "electron_density_of_states_mass_mₑ": 1.6, "effective_density_of_conduction_states_at_300_K_per_cm3": 5.2e+19, "conduction_bottom_at": "zone-boundary point k = (1, 0, 0)", "distance_to_the_next_conduction_band_eV": 1.19, "hole_mass_mₑ": 2.7, "hole_masses_by_direction_mₑ": {"along a": 1.9, "along b": 1.9, "normal to the ab plane": 26}, "hole_mass_within_layers_mₑ": 1.9, "hole_density_of_states_mass_mₑ": 3.3, "effective_density_of_valence_states_at_300_K_per_cm3": 1.5e+20, "valence_top_at": "Γ", "distance_to_the_next_valence_band_eV": 0.0}, "structure": {"cell": {"a": 7.789, "b": 4.542, "c": 17.655, "beta": 93.33}, "sites": [["Li", "2a", 0, 0, 0], ["Li", "2a", 0.0601, 0, 0.4125], ["Li", "2a", 0.3627, 0, 0.2056], ["Li", "2a", 0.6391, 0, 0.7953], ["H", "2a", 0.8151, 0, 0.5261], ["I", "2a", 0.0026, 0, 0.5723], ["I", "2a", 0.022, 0, 0.1603], ["I", "2a", 0.2976, 0, 0.7473], ["I", "2a", 0.387, 0, 0.3656], ["I", "2a", 0.6592, 0, 0.955]], "relaxed_in": "r²SCAN+rVV10", "starting_structure": "a calculated one from the Alexandria database"}, "ground_state": {"method": "r²SCAN+rVV10", "program": "dft", "energy_above_hull_meV_per_atom": 36, "magnetic_order": "none"}, "run_times": {"this_property": ["r²SCAN+rVV10 single point with band energies, 5 runs (10 atoms, 32 k-points): from 9 s (bands at 61 k-points) to 32 s (bands at 320 k-points) on 16 vCPUs (Intel Xeon), summing to 1.9 min.", "r²SCAN+rVV10 single point with band energies (10 atoms, 32 k-points, bands at 14 k-points): 26 s on 4 vCPUs (Intel Xeon).", "BoltzTraP2, band interpolation and Boltzmann transport (10 atoms, 5 bands, 558 irreducible k-points): 22 s on 4 vCPUs (AMD EPYC).", "Together these used 34 vCPU-minutes."]}}